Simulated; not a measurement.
{"formula": "Y2WCrC3", "space_group": "Cm", "property": "plasma frequency and Fermi velocity", "method": {"name": "r²SCAN", "program": "The DFT code and BoltzTraP2 26.3.1", "known_error": "In our tests on 28 metals, its plasma frequencies missed the measured ones by 13% in the median and were mostly too high, most of all in the magnets Fe and FeSn, at 1.7 and 2.6 times the measured."}, "notes": ["BoltzTraP2 interpolated the bands from 1527 irreducible k-points. The sums over the Fermi surface are at 300 K, without spin–orbit coupling. The plasma frequency is Drude's, unscreened. All electrons are taken to have one mean free path λ, which isn't calculated. Correlations that make electrons heavier are left out.", "These are the figures of the magnetic order that is given, and can change much with that order.", "The remaining notes are on the crystal's structure and ground state.", "r²SCAN puts the magnetic metals Cr, Fe and Co too low in energy beside many of their compounds, so one that has been made can seem unstable, most of all where that element is among its competing phases.", "r²SCAN can give a metal moments that are too large, or that the real one lacks, and can choose the wrong order."], "structure": {"cell": {"a": 10.912, "b": 3.397, "c": 5.625, "beta": 106.48}, "sites": [["Y", "2a", 0, 0, 0], ["Y", "2a", 0.2162, 0, 0.64], ["W", "2a", 0.4524, 0, 0.4389], ["Cr", "2a", 0.7608, 0, 0.2056], ["C", "2a", 0.3191, 0, 0.0892], ["C", "2a", 0.6092, 0, 0.3172], ["C", "2a", 0.8792, 0, 0.5588]], "relaxed_in": "r²SCAN", "starting_structure": "a calculated one from the Open Quantum Materials Database"}, "values": {"plasma_frequency_eV": 2.51, "rms_fermi_velocity_1e5_m_per_s": 2.81, "resistivity_times_mean_free_path_1e-16_ohm_m2": 24.3, "lowest_plasma_frequency_eV": 1.58, "highest_plasma_frequency_eV": 3.16, "resistivity_times_mean_free_path_along_best_axis_1e-16_ohm_m2": 16.7, "resistivity_times_mean_free_path_along_worst_axis_1e-16_ohm_m2": 50.1, "spin_polarisation_of_current_percent": -15}, "ground_state": {"method": "r²SCAN", "program": "dft", "energy_above_hull_meV_per_atom": 40, "magnetic_order": "ferromagnetic"}, "notes_on_the_results": {"notes": ["The plasma frequency is 3.16 eV along b, 2.52 at 3° from [10−1] and 1.58 at 26° from the normal to the ab plane, with a root mean square of 2.51.", "The resistivity times λ is 16.7 × 10⁻¹⁶ Ω m² along b, 23.0 along [10−1] and 50.1 at 23° from the normal to the ab plane, with a harmonic mean of 24.3.", "The mean plasma frequency is 1.63 eV for the majority spin and 1.90 eV for the minority spin, which add in squares. In these sums the two spins have 0.28 and 0.16 states per eV and atom, with root-mean-square velocities of 2.30 and 3.52 × 10⁵ m/s. With one relaxation time, the current's spin polarisation is 15%, in favour of the minority spin."]}, "run_times": {"this_property": ["r²SCAN single point with band energies, 6 runs (7 atoms, 1,024 k-points, spin-polarised): from 35 s (bands at 218 k-points) to 95 s (bands at 320 k-points) on 16 vCPUs (Intel Xeon), summing to 6.8 min.", "BoltzTraP2, band interpolation and Boltzmann transport, 3 runs (7 atoms): from 4 s (7 bands, 218 irreducible k-points) to 15 s (8 bands, 1,527 irreducible k-points) on 4 vCPUs (AMD EPYC), summing to 24 s.", "Together these used 1.8 vCPU-hours."]}}